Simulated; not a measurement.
{"formula": "Sc3Np(BO3)4", "space_group": "R3", "property": "orbital make-up of the electronic states", "method": {"name": "r²SCAN+U (U = 1 eV on Np), with Löwdin's projections of the states", "program": "dft", "known_error": "We haven't tested it with a U on an f shell, and without a U another choice of orbitals often changes a share by 10 to 60% of itself, and typically moves a centre by 0.1 eV, or by 0.3 for an early metal's d and 0.7 for a metal's p."}, "notes": ["The DFT code projects the states on free atoms' orbitals, made orthogonal by Löwdin's method, and our own script averages over energy, so counts and shares are approximate.", "A shell's centre is the mean energy of the middle 80% of its filled states, over all its element's atoms, and its marks are the means around their 10% and 90% points. Its count includes its share of the bonds, so a formally empty shell has one too.", "What a shell has below the lowest energy that is counted, as in the 2s bands of N, O and F, is left out, so its count can be short.", "Energies are from the valence-band top, and states are counted down to −12 eV. A shell may have gaps between its marks, so its centre is a mean and needn't be a level. Weight in a distant band can pull a mark far out, and the centre too.", "The U lowers the filled states of the shell that it acts on and raises the empty ones, so these figures depend on its size.", "In reality the 5f states of Np are much changed by spin–orbit coupling and by correlation, which are left out, so their figures are only a rough guide.", "The shares of the highest filled and the lowest empty state are means over any states that are degenerate with them. Those within 0.3 eV can differ, since a flatter band nearby can outweigh that state.", "The rest of the states lies in shells that aren't named, such as most elements' outer s, or in no orbital, as between the atoms. Most metals' empty p shells aren't projected on, so their neighbours' counts and shares take in part of that weight.", "The d shells of Sc and Np are wide enough to take in part of the neighbours' states, so their weight in the filled states can be too high.", "The remaining notes are on the crystal's structure and ground state.", "The ground state's moments on neptunium are the spins alone, without the orbital moments that spin–orbit coupling brings. The real moments on neptunium, and their order, may be quite different, or they may vanish.", "With spin–orbit coupling a gap in r²SCAN+U is usually too narrow, so it needn't be nearer the real one than the gap without.", "r²SCAN+U can choose the wrong magnetic order, or give one to a crystal that really has none."], "caution": "The crystal's structure or ground state is in some doubt; see the notes after the results.", "structure": {"cell": {"a": 9.814, "c": 7.932}, "sites": [["Sc", "9b", 0.008, 0.5518, 0], ["Np", "3a", 0, 0, 0.9769], ["B", "3a", 0, 0, 0.5033], ["B", "9b", 0.1191, 0.3374, 0.8334], ["O", "9b", 0.0112, 0.5958, 0.5076], ["O", "9b", 0.0162, 0.1993, 0.1794], ["O", "9b", 0.1319, 0.4423, 0.4839], ["O", "9b", 0.1437, 0.1369, 0.5039]], "relaxed_in": "r²SCAN+U (U = 1 eV on Np)", "starting_structure": "a calculated one from the Alexandria database"}, "values": {"filled_shells": {"Sc 3d": {"electrons_per_atom": 1.1, "centre_eV": -5.22, "lower_mark_eV": -7.8, "upper_mark_eV": -3.1}, "Np 6d": {"electrons_per_atom": 1.1, "centre_eV": -5.13, "lower_mark_eV": -7.5, "upper_mark_eV": -3.1}, "Np 5f": {"electrons_per_atom": 4.2, "centre_eV": -0.11, "lower_mark_eV": -1.7, "upper_mark_eV": 0.0}, "B 2p": {"electrons_per_atom": 1.0, "centre_eV": -6.49, "lower_mark_eV": -7.3, "upper_mark_eV": -5.1}, "O 2p": {"electrons_per_atom": 4.9, "centre_eV": -4.79, "lower_mark_eV": -7.6, "upper_mark_eV": -2.8}}, "shares_within_0.3_eV_of_the_valence_band_top_percent": {"Np 5f": 94, "O 2p": 4, "Np 6d": 1}, "shares_within_0.3_eV_of_the_conduction_band_bottom_percent": {"Np 5f": 64, "Sc 3d": 28, "Np 6d": 3, "O 2p": 3, "B 2p": 1, "the rest": 2}, "shares_of_the_highest_filled_state_percent": {"Np 5f": 92, "O 2p": 6, "Np 6d": 1, "Sc 3d": 1}, "shares_of_the_lowest_empty_state_percent": {"Np 5f": 76, "Sc 3d": 12, "O 2p": 2, "B 2p": 1, "the rest": 10}, "other_spins_edge_below_the_valence_band_top_eV": 2.01, "other_spins_edge_above_the_conduction_band_bottom_eV": 0.25, "top_and_bottom_have_opposite_spins": false}, "ground_state": {"method": "r²SCAN+U", "program": "dft", "energy_above_hull_meV_per_atom": 0, "magnetic_order": "ferromagnetic", "kind_of_order_is_decided_in_this_method": false}, "notes_on_the_results": {"notes": ["The remaining notes are on the crystal's structure and ground state.", "The crystal's relaxation began in space group R32 with 20 atoms in the primitive cell, and didn't keep that symmetry.", "The magnetic order is undecided, since the lowest states are too close to rank with confidence.", "The gap depends on the order: in r²SCAN+U and on the same k-points, another state, with opposed spins and no net moment, has a gap that is 0.12 eV wider.", "The electrons with a U may settle in several states, and this is the lowest that a search found in this cell. An order of f orbitals can distort a crystal far more here than it really does."]}, "run_times": {"this_property": ["r²SCAN+U single point with density of states (20 atoms, 5×5×5 k-mesh, 10×10×10 k-mesh for the density of states, spin-polarised): 2.5 min on 16 vCPUs (Intel Xeon)."]}}